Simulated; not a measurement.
{"formula": "LiAgF4", "space_group": "C2/c", "property": "relaxed structure and formation energy", "method": {"name": "r²SCAN", "program": "dft", "known_error": "On oxides and halides in our tests, it missed measured formation enthalpies by 0.07 eV per atom and volumes by 1% on average. Its competing phases and elements may have used any of our builds. Put on one zero, their energies agreed within 0.13 meV per atom in nine of ten, but about one magnetic run in fifty ended in another state."}, "notes": ["A learned potential took the relaxation's first steps, and DFT finished it. No distortion of lower symmetry was looked for, except any that an order of spins or orbitals brings, so the crystal may be unstable against one.", "The hull is built from a list of measured and predicted phases of these elements, in the same method. Most of those were relaxed by a learned potential and then loosely by DFT, which in a few left the potential's cell as it was.", "In our tests the cohesive energies of 22 transition metals missed by 0.4 eV per atom on average, and a compound carries its elements' errors in proportion.", "A label such as F1 counts that element's sites, in the structure's order.", "The formation energy is relative to bcc Li, fcc Ag and F₂ molecules.", "The relaxed crystal is itself among the listed phases, one from the Materials Project.", "In our tests on oxides and fluorides of Cu or Ag that is beyond divalent, the gap in r²SCAN was typically 45 to 65% narrower than HSE06's, which may itself be too wide."], "structure": {"cell": {"a": 10.861, "b": 5.887, "c": 4.871, "beta": 112.76}, "sites": [["Li", "4e", 0, 0.1692, 0.25], ["Ag", "4c", 0.25, 0.25, 0], ["F", "8f", 0.1087, 0.1034, 0.6751], ["F", "8f", 0.1304, 0.3655, 0.1731]], "relaxed_in": "r²SCAN", "before_relaxation": {"source": "a calculated one from the Materials Project", "space_group": "C2/c", "cell": {"a": 10.811, "b": 5.817, "c": 4.856, "beta": 112.56}, "sites": [["Li", "4e", 0, 0.1731, 0.25], ["Ag", "4c", 0.25, 0.25, 0], ["F", "8f", 0.1086, 0.1027, 0.6719], ["F", "8f", 0.129, 0.3696, 0.1704]]}}, "values": {"formation_energy_eV_per_atom": -1.888, "energy_above_hull_meV_per_atom": 0, "cohesive_energy_eV_per_atom": 3.22, "band_gap_eV": 1.79, "gap_is_direct": false, "least_direct_gap_eV": 1.86, "density_g_per_cm3": 4.41, "volume_Å3_per_atom": 11.97, "magnetic_order": "none", "dimensions_of_bonding": 3, "is_polar": false, "nearest_neighbours_Å": {"Ag–F": 1.93, "Li–F": 1.97}, "neighbours": {"Li": "6 F (2 at 1.97, 2 at 1.98 and 2 at 2.11 Å) [LiF₆ octahedron, angles 79 to 108°]", "Ag": "6 F (4 at 1.93 and 2 at 2.78 Å) [AgF₄ square, angles 87 to 93°; 2 more F at 2.90 Å]", "F1": "1 Ag at 1.93 Å and 2 Li at 1.98 and 2.11 Å", "F2": "2 Ag at 1.93 and 2.78 Å and 1 Li at 1.97 Å"}, "shortest_distances_of_other_pairs_Å": {"Li–Li": 3.15, "Li–Ag": 3.41, "Ag–Ag": 3.82}, "lowest_mixture_of_other_formulas": [{"formula": "Li4Ag3F12", "space_group": "Im-3", "share_of_atoms": 0.528, "formation_energy_eV_per_atom": -2.062, "structure_is_from": "Alexandria"}, {"formula": "Li2AgF6", "space_group": "P4_2/mnm", "share_of_atoms": 0.25, "formation_energy_eV_per_atom": -1.977, "structure_is_from": "the Materials Project"}, {"formula": "AgF3", "space_group": "R-3c", "share_of_atoms": 0.222, "formation_energy_eV_per_atom": -1.162, "structure_is_from": "our own calculations"}], "energy_above_that_mixture_meV_per_atom": -47}, "notes_on_the_results": {"notes": ["Through its 6 F, Li shares edges with 2 Li, and corners with 8 Ag. Through its 6 F, Ag shares corners with 8 Li and 4 Ag (Ag–F–Ag 107°).", "Another structure of this formula, one from the Materials Project in space group C2/m, lies 10 meV per atom above the crystal.", "No moments survive from a start with parallel spins.", "The band gap is indirect, from the zone-boundary point k = (1, 0, 0) to Γ. The least direct gap lies at Γ. Here k is in the reciprocal axes of the conventional cell."]}, "run_times": {"relaxation_and_ground_state": ["r²SCAN single point, 2 runs (12 atoms): 12 s (72 k-points, spin-polarised) and 17 s (300 k-points) on 4 vCPUs (AMD EPYC).", "r²SCAN relaxation (12 atoms, 72 k-points, 5 steps): 13 s on 4 vCPUs (AMD EPYC).", "r²SCAN single point with band energies (12 atoms, 72 k-points, bands at 114 k-points): 7 s on 16 vCPUs (AMD EPYC).", "r²SCAN single point with band energies, 2 runs (12 atoms, 72 k-points): 9 s (bands at 11 k-points) and 12 s (bands at 43 k-points) on 4 vCPUs (AMD EPYC).", "Together these used 6.1 vCPU-minutes."]}}